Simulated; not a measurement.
{"step": "NH3* → NH2* + H*", "face": "NiSi(010)", "about": "Part of a network of reactions for the thermal atomic layer deposition of NiSi on itself. The slab was cut from the crystal at rev-vdW-DF2's lattice (a = 5.156, b = 3.364, c = 5.600 Å), and is 6.7 Å thick, with its lowest 40% of atoms held and Ni and Si outermost. In rev-vdW-DF2 its surface energy is 16% above that of the lowest face that was tried, (111), at chemical potentials midway between those of the film's equilibria with its two neighbouring solids. In rev-vdW-DF2's tests of this slab with Cl, CO and an adatom, a finer k-mesh than the energies' moved an energy of adsorption by up to 0.01 eV (0.9%), a wider cell (where the site was the same) by 0.05 eV (3.9%), and more held layers by 0.03 eV (2.3%), where the percentages are of those energies' mean size. Large adsorbates in the wide cell also shift the top atoms sideways, by up to 0.5 Å, which those tests don't cover. ", "method": "Plane-wave PAW DFT in our DFT code. rev-vdW-DF2 made the structures and vibrations, from starts that learned potentials proposed, and r²SCAN+rVV10, optB88-vdW and RPBE are single points on those structures. optB88-vdW is close kin to rev-vdW-DF2, so their agreement shows little, and RPBE has no dispersion, so it binds large fragments too weakly. A star marks what is adsorbed. Each fragment is alone in its cell on a clean face, where a film that grows is crowded and rough. Energies are electronic, with no zero-point energy unless they say so. The slab is Ni40Si40, with its lowest 32 atoms held, in a cell of 1.16 nm² by 22.5 Å, with a dipole correction. Its k-mesh is 2×2 shifted for structures and 3×3 shifted for energies, which are extrapolated from a Gaussian smearing of 0.2 eV. Each energy had a search for lower electronic states. rev-vdW-DF2's also tested for a magnet, and the other methods have spin only where it found one. Wavenumbers are with the slab held still, so by the reduced mass the stretch of a bond to one of its atoms is too low, by up to about half where that atom is much the lighter. Reactants and products are each at their lowest found, and apart, from runs that aren't among those timed here. Free molecules and solids were relaxed in rev-vdW-DF2 too, in cells and meshes of their own, and each method has one cutoff for them and the slab. Atoms count as bonded within 1.22 times the sum of their covalent radii plus 0.1 Å, and hollows of different stacking aren't told apart.", "search": "The learned potential PET-MAD began 18 scans and 40 guesses with the bonds half made, and refined the lowest, which it also tried at 24 other places. Another learned potential climbed from 32 copies of the lowest tops. DFT tried 2 of the lowest paths, and a lower one may exist. Moves between sites and conformers are taken to be faster than the step. One calculator jumped between all these structures, which is the likely cause of any warning on its trajectory's energy.", "known_errors": ["Against 15 barriers of small molecules on Ru, Rh, Ir and NiAl, derived from measurements (three are those of functionals that match molecular beams, one of them RPBE), the mean absolute error was 0.41 eV (46% of the mean size) in rev-vdW-DF2, 0.50 (55%) in r²SCAN+rVV10, 0.35 (39%) in optB88-vdW and 0.16 (18%) in RPBE. On average rev-vdW-DF2 put the 7 from the gas 0.56 eV (77%) too low, the 5 splittings on the surface 0.29 eV (31%) too low and the 3 recombinations 0.28 eV (22%) too high. In rev-vdW-DF2, 29 differences between them of over 0.2 eV (0.87 on average) were 58% off, and 86% had the right sign. So rev-vdW-DF2 missed our pass mark (0.2 eV and 25%, with differences under 50% off and 85% right in sign). RPBE met it. Trends between faces are barely tested. No measured case had a halogen, a precursor or a large ligand, or was on Mo or a silicide.", "A random 162 steps were searched again on PET-MAD alone, about three times as hard and from another seed. In rev-vdW-DF2 its top was over 0.1 eV lower (about 14% of a typical barrier) in 24, and that much higher in 11. Only 10 of the lower ones were converged saddles that lead to the products, and those were at most 0.5 eV lower.", "As a test of the program alone, VASP made r²SCAN+rVV10 single points on the same structures for 1099 steps of smaller fragments without spin. Its barriers differed from our DFT code's by a mean 0.004 eV (0.6% of their mean size), and by at most 0.03."], "outcome": "The top is a saddle that was converged on DFT's forces, with a negative curvature along its mode. DFT relaxations from its two sides gave the structures before and after it. Those could stop at 0.05 eV/Å, so either may be a shelf and no true minimum.", "top_above_the_reactants_eV": {"rev-vdW-DF2": 0.62, "r²SCAN+rVV10": 0.62, "optB88-vdW": 0.61, "RPBE": 0.65, "range": "0.04 eV, 6% of their mean size (0.01 eV without RPBE)"}, "top_above_the_free_molecule_eV": {"rev-vdW-DF2": -0.49, "r²SCAN+rVV10": -0.69, "optB88-vdW": -0.47, "RPBE": 0.04, "range": "0.73 eV, 173% of their mean size (0.22 eV without RPBE)", "signs": "differ, but only by RPBE's"}, "reaction_energy_eV": {"rev-vdW-DF2": -0.31, "r²SCAN+rVV10": -0.4, "optB88-vdW": -0.36, "RPBE": -0.22, "range": "0.18 eV, 56% of their mean size (0.09 eV without RPBE)", "signs": "agree"}, "rates": {"about": "By transition-state theory, at kT/h over the highest in free energy of the top and the two sides, with no tunnelling, diffusion or count of equivalent paths. Where two fragments meet, a constant is per site, and is to be multiplied by both coverages. The adsorbate's atoms vibrate harmonically on a rigid slab, with imaginary modes and those under 50 cm⁻¹ raised to that, which understates the entropy of what is loosely bound.", "°C": [200, 300, 400], "forward": {"rev-vdW-DF2_zero_point_change_to_the_top_eV": -0.19, "rev-vdW-DF2_prefactor_over_the_top_at_300_°C_per_s": "2.8e+12", "log10_rate_constant_per_s": {"rev-vdW-DF2": [7.9, 8.7, 9.3], "r²SCAN+rVV10": [7.9, 8.7, 9.3], "optB88-vdW": [8.0, 8.8, 9.4], "RPBE": [7.6, 8.5, 9.1], "range": [0.4, 0.3, 0.3], "range_without_RPBE": [0.1, 0.1, 0.1]}}, "backward": {"rev-vdW-DF2_zero_point_change_to_the_top_eV": -0.07, "rev-vdW-DF2_prefactor_over_the_top_at_300_°C_per_s": "1.1e+13", "log10_rate_constant_per_s": {"rev-vdW-DF2": [3.9, 5.5, 6.7], "r²SCAN+rVV10": [2.9, 4.7, 6.0], "optB88-vdW": [3.4, 5.2, 6.4], "RPBE": [4.5, 6.1, 7.1], "range": [1.6, 1.4, 1.1], "range_without_RPBE": [1.0, 0.8, 0.7]}}, "from_the_gas": {"about": "Of an ideal gas that is trapped at every collision, and then either leaves or takes this step, on 15 sites a nm².", "collisions_per_site_and_s_at_10_Pa": [20000.0, 18000.0, 16000.0], "log10_chance_per_collision": {"rev-vdW-DF2": [0.0, 0.0, 0.0], "r²SCAN+rVV10": [0.0, 0.0, 0.0], "optB88-vdW": [0.0, 0.0, -0.1], "RPBE": [-3.0, -3.0, -2.9], "range": [3.0, 3.0, 2.9], "range_without_RPBE": [0.0, 0.0, 0.1]}}}, "in_rev-vdW-DF2": {"apart": {"NH3*": "N to 1 Si", "H*": "H to 1 Si", "NH2*": "N to 2 Si"}, "along_the_path": {"before": {"eV_against_the_top_on_the_structures_mesh": -0.63, "parting_N1–H3_Å": 1.03, "bonded": "N to 1 Si"}, "top": {"eV_against_the_top_on_the_structures_mesh": 0.0, "parting_N1–H3_Å": 1.46, "bonded": "N to 1 Si; H to 1 Si"}, "after": {"eV_against_the_top_on_the_structures_mesh": -0.76, "parting_N1–H3_Å": 2.94, "bonded": "N to 1 Si; H to 1 Si"}}, "at_the_top": {"bonds_to_the_slab_Å": {"N1–Si(s)": [1.83], "H3–Si(s)": [1.73]}, "own_bonds_Å": {"N1–H2": 1.03, "N1–H4": 1.03}, "bader_charge_e": -0.58, "bader_charges_e": {"N1": -1.33, "H2": 0.38, "H3": -0.02, "H4": 0.39}, "work_function_eV": {"clean": 5.01, "with_it": 4.49}, "largest_move_of_a_slab_atom_Å": 0.15, "wavenumbers_cm-1": "1256i 139 269 433 525 727 790 999 1150 1492 3316 3427", "structure_Å": "N1 0.00 0.00 1.65; H2 -0.79 0.56 2.01; H3 -0.67 -1.26 1.35; H4 0.71 -0.10 2.38; Si(s) 0.67 0.52 0.04; Si(s) -1.51 -2.07 0.08"}}, "notes": ["No barrier was sought between the gas and its adsorbed state."], "run_times": ["a search for a fragment's poses with the learned potential PET-MAD (84 atoms): 133 s on 16 vCPUs (AMD EPYC).", "a search for a step's saddles with the learned potential PET-MAD (84 atoms): 1,229 s on 16 vCPUs (AMD EPYC).", "rev-vdW-DF2 search for a saddle and its ends in our DFT code, with the learned potential PET-MAD choosing the steps, 2 runs (84 atoms): 370 to 567 s each on 16 vCPUs (AMD EPYC, Intel Xeon).", "rev-vdW-DF2 relaxation of a slab in our DFT code (80 atoms): 40 s on 16 vCPUs (Intel Xeon).", "rev-vdW-DF2 single point on a slab in our DFT code, with a search for lower electronic states, 3 runs (80 to 84 atoms): 25 to 351 s each on 16 vCPUs (AMD EPYC, Intel Xeon).", "r²SCAN+rVV10 single point on a slab in our DFT code, with a search for lower electronic states, 2 runs (80 to 84 atoms): 243 to 261 s each on 16 vCPUs (Intel Xeon).", "optB88-vdW single point on a slab in our DFT code, with a search for lower electronic states, 2 runs (80 to 84 atoms): 48 to 91 s each on 16 vCPUs (Intel Xeon).", "RPBE single point on a slab in our DFT code, with a search for lower electronic states, 2 runs (80 to 84 atoms): 28 to 104 s each on 16 vCPUs (AMD EPYC, Intel Xeon).", "searches for saddles and their ends with a learned potential, and not DFT (84 atoms): 22 s on one shared H100.", "rev-vdW-DF2 force constants of an adsorbate by finite differences in our DFT code (84 atoms): 597 s on 16 vCPUs (AMD EPYC)."]}